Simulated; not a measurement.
{"formula": "TlTiF5", "space_group": "Imma", "property": "Bader charges", "method": {"name": "r²SCAN, with Bader's analysis of the density", "program": "our DFT code", "known_error": "In our tests on over 100 crystals, our DFT code's and VASP's mean charges of an element differed by 0.01 e in the median, and by about 0.3 e at most, in perchlorates, where our DFT code's match a calculation with all the electrons."}, "notes": ["A Bader charge is not an oxidation state: in a salt it's usually smaller, and in an alloy it also counts how the atoms share the space.", "Our own script averages the atoms' charges, and gives any maximum of the density on a bond between two like atoms of a non-metal or metalloid to those atoms.", "The values leave out spin–orbit coupling.", "The remaining notes are on the crystal's structure and ground state.", "The gap of a halide in r²SCAN is typically 25 to 35% too narrow, by our tests."], "structure": {"cell": {"a": 7.669, "b": 7.974, "c": 7.892}, "sites": [["Tl", "4e", 0, 0.25, 0.7337], ["Ti", "4c", 0.25, 0.25, 0.25], ["F", "4e", 0, 0.25, 0.3023], ["F", "8g", 0.25, 0.0192, 0.25], ["F", "8i", 0.2033, 0.25, 0.0217]], "relaxed_in": "r²SCAN", "starting_structure": "a calculated one from the Alexandria database"}, "values": {"mean_charges_e": {"Tl": 0.94, "Ti": 2.54, "F": -0.7}, "mean_basin_volumes_Å3": {"Tl": 29.6, "Ti": 6.5, "F": 15.7}}, "ground_state": {"method": "r²SCAN", "program": "our DFT code", "energy_above_hull_meV_per_atom": 23, "magnetic_order": "none"}, "notes_on_the_results": {"notes": ["The basins leave out 5% of the cell, where the density is under 0.001 electrons per bohr³.", "The remaining notes are on the crystal's structure and ground state.", "The crystal lies 23 meV per atom above another structure of this formula, one from our own calculations in space group I2_12_12_1."]}, "run_times": {"this_property": ["Our DFT code, r²SCAN single point with Bader charges (14 atoms, 192 k-points): 24 s on 4 vCPUs (Intel Xeon)."]}}